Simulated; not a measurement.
{"formula": "C18H13BrO2S", "space_group": "P2_1", "property": "band gap", "method": {"name": "HSE06, without phonons or spin–orbit coupling, but for the values that name the coupling", "program": "dft", "known_error": ""}, "notes": ["Coordinates of k are in the reciprocal axes of the conventional cell."], "structure": {"cell": {"a": 3.873, "b": 11.018, "c": 16.803, "beta": 91.17}, "sites": [["C", "2a", 0.0207, 0, 0.3698], ["C", "2a", 0.042, 0.0365, 0.5147], ["C", "2a", 0.0874, 0.9241, 0.3065], ["C", "2a", 0.1245, 0.9656, 0.4475], ["C", "2a", 0.131, 0.0001, 0.5901], ["C", "2a", 0.1765, 0.0432, 0.0052], ["C", "2a", 0.1951, 0.5563, 0.786], ["C", "2a", 0.2304, 0.0293, 0.9229], ["C", "2a", 0.2685, 0.9404, 0.0464], ["C", "2a", 0.2749, 0.8151, 0.3186], ["C", "2a", 0.3089, 0.8549, 0.4602], ["C", "2a", 0.3205, 0.8913, 0.6037], ["C", "2a", 0.3442, 0.9064, 0.7516], ["C", "2a", 0.3647, 0.9175, 0.9017], ["C", "2a", 0.3841, 0.7822, 0.3933], ["C", "2a", 0.4083, 0.8217, 0.5382], ["C", "2a", 0.4297, 0.853, 0.6824], ["C", "2a", 0.4652, 0.8574, 0.8278], ["H", "2a", 0.0276, 0.634, 0.7737], ["H", "2a", 0.0565, 0.0556, 0.6402], ["H", "2a", 0.0995, 0.6203, 0.4945], ["H", "2a", 0.0774, 0.1249, 0.0321], ["H", "2a", 0.1234, 0.5835, 0.6384], ["H", "2a", 0.175, 0.9843, 0.7524], ["H", "2a", 0.263, 0.5541, 0.849], ["H", "2a", 0.2474, 0.9241, 0.1096], ["H", "2a", 0.3328, 0.7597, 0.2672], ["H", "2a", 0.4297, 0.5622, 0.7514], ["H", "2a", 0.4031, 0.2736, 0.3141], ["H", "2a", 0.4407, 0.2394, 0.4528], ["H", "2a", 0.4698, 0.1992, 0.5978], ["O", "2a", 0.0167, 0.4446, 0.7695], ["O", "2a", 0.359, 0.2638, 0.1672], ["S", "2a", 0.4242, 0.8302, 0.9863], ["Br", "2a", 0.1364, 0.1616, 0.8542]], "relaxed_in": "r²SCAN+rVV10", "starting_structure": "a measured one from the Crystallography Open Database"}, "values": {"band_gap_eV": 2.71, "gap_type": "indirect", "valence_top_at": "Γ", "conduction_bottom_at": "zone-boundary point k = (0.5, 0, −0.5)", "least_direct_gap_eV": 2.75, "least_direct_gap_at": "Γ", "band_gap_with_spin_orbit_eV": 2.71}, "ground_state": {"method": "r²SCAN+rVV10", "program": "dft", "energy_above_hull_meV_per_atom": 227, "band_gap_eV": 2.1, "magnetic_order": "none"}, "notes_on_the_results": {"notes": ["Spin–orbit coupling doesn't change the gap in r²SCAN on this structure, and so is taken not to change HSE06's.", "The remaining notes are on the crystal's structure and ground state.", "Its volume ends 6% smaller than in the measured structure from which it began. The calculation leaves out thermal and zero-point expansion."]}, "run_times": {"this_property": ["HSE06 single point with band energies (70 atoms, 12 k-points, bands at 4 k-points): 97 s on 32 vCPUs (Intel Xeon).", "r²SCAN single point, 2 runs (70 atoms): 18 s (12 k-points) and 45 s (60 k-points) on 16 vCPUs (Intel Xeon).", "r²SCAN single point with band energies, 2 runs (70 atoms, 12 k-points): 20 s (bands at 10 k-points) and 21 s (bands at 41 k-points) on 16 vCPUs.", "r²SCAN+SOC single point with band energies (70 atoms, 12 k-points, with a search for the band edges over many further k-points): 2.9 min on 16 vCPUs (AMD EPYC).", "Together these used 2.1 vCPU-hours.", "Of these, the runs added for a study of the band edges with spin–orbit coupling (methods run: r²SCAN, r²SCAN+SOC) used 74 vCPU-minutes.", "A calculation may also rest on runs that weren't added for it."]}}